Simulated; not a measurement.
{"formula": "BaCuAs2", "space_group": "Cmcm", "property": "optical response and colour of a metal", "method": {"name": "r²SCAN", "program": "dft", "known_error": "In our tests on 21 metals, its reflectance near 633 nm missed the measured one by 4 percentage points in the median, but by 19 to 28 in copper, TiN and AuAl₂, and in an earlier test by 38 in VN."}, "notes": ["The spectrum is that of independent particles, without local fields or spin–orbit coupling. The free electrons' damping isn't calculated, but taken as 0.1 eV. The transitions between bands are smeared by 0.1 eV, and their lifetimes, which would smooth peaks and dips, are left out.", "A reflectance is a flat surface's at normal incidence, and the colour is that of its mirror reflection in daylight. They and ε are means over polarisations. The film is free-standing and has that mean ε, and the sunlight is AM1.5G. The sphere is far smaller than the wavelength, and a value for a range is a mean over photon energy. The dip is the lowest clear local minimum from 390 to 750 nm, and its place is only rough.", "r²SCAN puts the filled d bands of Cu too high, so any transitions from them begin too low, in a true metal by some tenths of an eV.", "The lowest plasmon is taken as the first energy at which ε₁ rises through zero with an ε₂ under 2, or under 5 if that zero is sharp. The strongest peak of energy loss can lie far higher. Over 8 eV ε₁ often grazes zero, so the plasmon can be many eV wide, and another zero could have counted. Its energy hasn't been tested against measurement."], "structure": {"cell": {"a": 4.713, "b": 17.069, "c": 4.543}, "sites": [["Ba", "4c", 0, 0.1051, 0.25], ["Cu", "4c", 0, 0.3128, 0.25], ["As", "4c", 0, 0.463, 0.25], ["As", "4c", 0, 0.7501, 0.25]], "relaxed_in": "r²SCAN", "starting_structure": "a calculated one from the Alexandria database"}, "values": {"unscreened_plasma_energy_of_free_electrons_eV": 4.72, "least_unscreened_plasma_energy_over_polarisations_eV": 1.05, "polarisation_of_plasmon_and_onset": "along c", "lowest_plasmon_eV": 12.31, "interband_onset_eV": null, "reflectance_percent": {"450 nm": 36, "550 nm": 37, "633 nm": 43, "650 nm": 44}, "permittivity_at_633_nm": {"ε1": 3.1, "ε2": 7.9}, "dip_in_reflectance": {"wavelength_nm": 490, "reflectance_percent": 34}, "interband_ε2": {"0.5 eV": 39, "0.75 eV": 17, "1 eV": 7.8, "1.25 eV": 6.9, "1.5 eV": 6.5, "2 eV": 7.7, "3 eV": 9.8, "5 eV": 7.7}, "colour_CIELAB": {"L*": 68, "a*": 5, "b*": 4, "C*": 6}, "sunlight_absorbed_by_an_opaque_piece_percent": 48, "daylight_through_a_10_nm_film_percent": 46, "width_of_hyperbolic_range_eV": 1.05, "absorption_of_a_small_sphere_in_water_um2_per_um3": {"400 to 700 nm": 19, "700 to 1350 nm": 7.8}, "mean_interband_ε2_from_800_to_2500_nm": 13}, "ground_state": {"method": "r²SCAN", "program": "dft", "energy_above_hull_meV_per_atom": 20, "magnetic_order": "none"}, "notes_on_the_results": {"notes": ["The free electrons' plasma energy is 4.72 eV (5.1 along a, 1.0 along b and 6.3 along c). The plasmon is given for light polarised along c, where the crystal conducts best. That polarisation's ε₁ first rises through zero at 2.56 eV, but with an ε₂ of 8.6 that is too damped to count as a plasmon. The lowest zero that is sharp, or has little loss, is the plasmon at 12.31 eV.", "Up to 8 eV, the mean ε₂ of the transitions between bands has a local peak of 11 at 3.8 eV. For light polarised along c, the ε₂ of the transitions between bands is already over 1 at 0.3 eV, the lowest energy that is looked at, so no onset is given. A clear window, in which it stays under 1 just above the plasmon, is looked for only where the plasmon lies under 5 eV.", "At 633 nm, by axis, ε is −1.1 + 4.5i along a, 15 + 8.2i along b and −4.7 + 11i along c. Depending on the polarisation, it reflects 36% along a, 39% along b and 54% along c, a contrast of 18 points.", "Between 0.5 and 5 eV, a small sphere of it in water absorbs with its most prominent peak at 1.79 eV, where its cross-section for each volume is 21 μm² per μm³ and ε is −3.0 + 4.4i for the polarisation that absorbs most. By 5 eV that cross-section has risen further, to 60. The sphere's plasmon needs ε₁ near −3.5 and a small ε₂.", "From 0.65 eV to 1.70 eV the crystal is hyperbolic: ε₁ is negative for one polarisation and positive for another, and in both larger in size than ε₂. The loss matters least at 1.04 eV, where ε is −26 + 9.2i along a, 12 + 3.9i along b and −35 + 14i along c. Its lower end is set by the positive ε₁, and just beyond it ε is 8.0 + 8.0i along b. Its upper end is set by the negative ε₁, and just beyond it ε is −4.3 + 4.4i along a."]}, "run_times": {"this_property": ["r²SCAN single point with independent-particle optics (8 atoms, 336 k-points, 62 empty bands): 25 min on 4 vCPUs (AMD EPYC)."]}}